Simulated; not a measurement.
{"formula": "CuGaF6", "space_group": "C2/m", "property": "refractive index and optical absorption", "method": {"name": "r²SCAN+rVV10 by independent particles, moved to HSE06's gap, without excitons, local fields, phonons or spin–orbit coupling", "program": "dft", "known_error": "We have no test on magnets, and in our tests on 54 other crystals with direct gaps over 1.2 eV, it missed the refractive index measured below the gap by 3% on average."}, "notes": ["In a magnet one shift for all transitions is crude, and those within an ion's own shell, which colour many such crystals, are missing. Local fields would lower the index and the absorption most for light polarised perpendicular to its layers. In our tests on four layered semiconductors, that index less the one within the layers was 0.2 to 0.6 too high, so a large birefringence may be half the real one, and a small one many times too small or of the wrong sign.", "The onsets share the error of HSE06's gap. In our tests on 44 magnetic insulators of 3d metals, HSE06 missed the measured gap, mostly an edge of absorption, by 0.7 eV on average, and was usually too wide.", "The remaining notes are on the crystal's structure and ground state.", "Without a U, the gap in r²SCAN+rVV10 of a compound with moments on an open d shell can be several times too narrow.", "r²SCAN+rVV10 can choose the wrong magnetic order, or give one to a crystal that really has none."], "values": {"refractive_index_at_long_wavelengths": 1.67, "electronic_permittivity": 2.78, "refractive_index_at_589_nm": 1.72, "refractive_index_at_589_nm_by_polarisation": {"along b": 1.63, "at 37° from c": 1.71, "at 51° from a": 1.8}, "birefringence_at_long_wavelengths": 0.14, "birefringence_at_589_nm": 0.163, "abbe_number": 17, "onset_of_direct_absorption_at_1_per_μm_eV": 4.0, "onset_above_band_gap_eV": 0.1, "onset_of_direct_absorption_at_10_per_μm_eV": 4.06, "direct_absorption_at_589_nm_per_μm": 0, "efficiency_of_an_ideal_solar_cell_0.5_μm_thick_by_direct_absorption_percent": 0.0}, "structure": {"cell": {"a": 4.741, "b": 8.267, "c": 4.741, "beta": 104.4}, "sites": [["Cu", "2a", 0, 0, 0], ["Ga", "2d", 0, 0.5, 0.5], ["F", "4i", 0.2506, 0, 0.7522], ["F", "8j", 0.251, 0.3515, 0.7488]], "relaxed_in": "r²SCAN+rVV10", "starting_structure": "a calculated one from the Alexandria database"}, "ground_state": {"method": "r²SCAN+rVV10", "program": "dft", "energy_above_hull_meV_per_atom": 76, "magnetic_order": "antiferromagnetic"}, "notes_on_the_results": {"notes": ["Every transition is moved up by 1.87 eV, which makes the least direct gap 3.95 eV, as in HSE06. The band gap in HSE06 is 3.89 eV, and without phonons nothing is absorbed between the two.", "The transition across r²SCAN+rVV10's least direct gap is forbidden or nearly so: its Kane energy 2|p|²/m is under 0.01 eV. No transition at that point up to 3.0 eV higher has a mean Kane energy of 1 eV.", "The polarisations' onsets lie close together: their spread, from where one reaches 1 per μm to where all do, is 0.06 eV.", "Up to 11 eV, the mean ε₂, smoothed by 0.1 eV, has peaks of 3.0 at 4.9 eV, 3.3 at 6.2 eV and 1.5 at 6.9 eV."]}, "run_times": {"this_property": ["HSE06 single point with band energies (16 atoms, 45 k-points, bands at 8 k-points, spin-polarised): 30 s on 16 vCPUs (AMD EPYC).", "r²SCAN+rVV10 single point with independent-particle optics (16 atoms, 216 k-points, 117 bands, k·p interpolation between the k-points, spin-polarised): 50 s on 16 vCPUs (AMD EPYC).", "r²SCAN+rVV10 single point with independent-particle optics (16 atoms, 216 k-points, 1 k-point for the optics, 22 empty bands, spin-polarised): 22 s on 16 vCPUs (AMD EPYC).", "Together these used 27 vCPU-minutes."]}}